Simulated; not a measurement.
{"formula": "Sr2Zn2As3", "space_group": "C2/m", "property": "refractive index and optical absorption", "method": {"name": "r²SCAN by independent particles, moved to HSE06's gap, without excitons, local fields, phonons or spin–orbit coupling", "program": "dft", "known_error": "In our tests on 54 crystals with direct gaps over 1.2 eV, it missed the refractive index measured below the gap by 3% on average, while Abbe numbers were about a quarter too high, and absorption near the edge was often only half the measured."}, "notes": ["Local fields, which are strong in a molecule or a molecular ion, would lower the index most along its bonds, and can halve the birefringence.", "Coordinates of k are in the reciprocal axes of the conventional cell."], "caution": "Some of these results are doubtful; see the notes after them.", "structure": {"cell": {"a": 16.283, "b": 4.279, "c": 11.97, "beta": 126.32}, "sites": [["Sr", "4i", 0.1069, 0, 0.4505], ["Sr", "4i", 0.2336, 0, 0.8368], ["Zn", "4i", 0.088, 0, 0.1494], ["Zn", "4i", 0.4619, 0, 0.1868], ["As", "4i", 0.109, 0, 0.9564], ["As", "4i", 0.3498, 0, 0.7058], ["As", "4i", 0.4252, 0, 0.3751]], "relaxed_in": "r²SCAN", "starting_structure": "a measured one from the Crystallography Open Database"}, "values": {"refractive_index_at_long_wavelengths": 3.25, "electronic_permittivity": 10.6, "refractive_index_at_589_nm": 3.51, "refractive_index_at_589_nm_by_polarisation": {"at 60° from a": 3.27, "at 24° from c": 3.58, "along b": 3.71}, "birefringence_at_long_wavelengths": 0.212, "birefringence_at_589_nm": 0.446, "abbe_number": null, "onset_of_direct_absorption_at_1_per_μm_eV": 1.21, "onset_above_band_gap_eV": 0.56, "onset_of_direct_absorption_at_10_per_μm_eV": 1.78, "direct_absorption_at_589_nm_per_μm": 12, "efficiency_of_an_ideal_solar_cell_0.5_μm_thick_by_direct_absorption_percent": 15.9}, "ground_state": {"method": "r²SCAN", "program": "dft", "energy_above_hull_meV_per_atom": 0, "magnetic_order": "none"}, "notes_on_the_results": {"notes": ["Every transition is moved up by 0.32 eV, which makes the least direct gap 0.72 eV, as in HSE06. The band gap in HSE06 is 0.66 eV, and without phonons nothing is absorbed between the two.", "The transition across r²SCAN's least direct gap, at a point near k = (0.2, 0, 0.23), is weak: its Kane energy 2|p|²/m is 0.16 eV, as a mean over polarisations. The first transition at that point whose mean Kane energy is 1 eV or more lies 0.81 eV higher.", "Direct absorption that is under 1 per μm, but can still matter in a thick piece, begins at the least direct gap of 0.72 eV.", "Some polarisation reaches 1 per μm at 0.72 eV, but from 0.92 to 1.16 eV none does, and only at 1.34 eV do they all.", "Up to 8 eV, the mean ε₂, smoothed, has peaks of 0.41 at 0.8 eV and 15 at 4.4 eV.", "Light of 589 nm lies above the direct gap, so the index there is the real part of a complex one, which we haven't tested and which can change fast with the wavelength. The mean index rises by 0.1941 from 656 to 486 nm, for an Abbe number of 13.0, which doesn't count, since the crystal absorbs at or near those wavelengths.", "Sunlight (AM1.5G) offers 61.1 mA/cm² above the band gap of 0.66 eV, of which a film 500 nm thick on a mirror, with no reflection at its front, absorbs 46.0. With only the radiative loss of a perfect absorber with that gap, a film's efficiency would be 15.9%.", "A weaker band lies below the main absorption, and the onset at 1 per μm may be either's.", "The onsets share the error of HSE06's gap. In our tests on 27 semiconductors to which it gave under 1 eV, HSE06 missed the measured gap by 0.2 eV on average.", "The remaining notes are on the crystal's structure and ground state.", "In r²SCAN, a gap as narrow as this crystal's is often half the real one, or less."]}, "run_times": {"this_property": ["HSE06 single point with band energies (14 atoms, 54 k-points, bands at 6 k-points): 2.9 min on 16 vCPUs (AMD EPYC).", "r²SCAN single point with independent-particle optics, 2 runs (14 atoms, 108 k-points): 24 s (1 k-point for the optics, 38 empty bands) and 10 min (82 empty bands) on 4 vCPUs (AMD EPYC).", "Together these used 90 vCPU-minutes."]}}